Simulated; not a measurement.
{"material": "amorphous Ge₃₉Sb₁₆Te₄₅", "family": "selector and phase-change alloys", "design": {"base": "Te", "second": "Ge", "second_percent": 39, "third": "Sb", "third_percent": 16, "fourth": null, "fourth_percent": 0}, "nominal_atomic_percent": {"Ge": 39.0, "Sb": 16.0, "Te": 45.0}, "method": "One cell of this glass, which learned potentials quenched from the melt and DFT then relaxed. One cell's values scatter about the glass's. The melts were cooled under a load, which was chosen to bring six trial glasses near their measured densities. So fast a quench leaves more disorder than a real glass has, and the composition may really crystallise or unmix. VASP then calculated the cells in r²SCAN+rVV10 at one k-point, without spin. A cell counts as relaxed if no force is over 0.15 eV/Å. A learned potential proposes how the ions follow a strain or a field, and directions in which it slides are pinned. That can leave one cell's modulus a fifth too high. The moduli are Voigt's averages, an upper bound. Neighbours are counted within 0.4 Å of the sum of their covalent radii but not across four-membered rings, and their means are over the atoms. The mean bond length averages each kind of bond's median. The formation energy is from the elements' crystals and molecules, whose runs had their own cutoff and k-meshes, with no correction. The electrons' responses are plain r²SCAN's. The spectrum is of independent electrons on a finer mesh, with the empty bands raised by HSE06's shift. Tauc's line is fitted where α is 100,000 to 400,000 per cm. The index is at 1550 nm, from that spectrum alone. The index leaves out the defects' absorption, below the Tauc gap or under 0.25 eV in r²SCAN. A nearly gapless cell's index can be a fifth from the others'.", "check_against_measurements": {"summary": "Against measurements on chalcogenide films and glasses, this method's mean error, and its root-mean-square error in a change, were: density 3% low and 4% (32 cases, and 1 with no value); Young's modulus 14% low and 20% (32 cases); index 7% high and 11% (18 cases); dielectric constant κ 4% high and 24% (8 cases, and 2 with no value); Tauc gap 22% low and 29% (27 cases). Over amorphous materials of all sorts, they were 1% high and 2% for 50 bond lengths, and 1% high and 13% for 53 coordination numbers. Between like materials the Tauc gap did no better than predicting no change. There were too few cases to judge dielectric constant κ. No formation energy or thermal conductivity was compared.", "properties": {"density": {"bar": "met", "least_change_taken_as_resolved": "10%"}, "Young's modulus": {"bar": "missed, with an error in a change of 20%, against a bar of 13% and 44% for predicting no change", "least_change_taken_as_resolved": "22%"}, "refractive index": {"bar": "missed, with an error in a change of 11%, against a bar of 3.5% and 22% for predicting no change", "least_change_taken_as_resolved": "13%"}, "mean bond length": {"bar": "missed, with an error in a change of 2.7% among films, against a bar of 2% and 22% for predicting no change", "least_change_taken_as_resolved": "4%"}, "mean coordination number": {"bar": "missed, with an error in a change of 13% (15% among films), against a bar of 10% and 69% for predicting no change", "least_change_taken_as_resolved": "17%"}}, "failed": {"Tauc gap, between like materials": "an error in a change of 29%, against a bar of 9% and 24% for predicting no change"}}, "atoms_in_the_cell": {"Ge": 39, "Sb": 16, "Te": 45}, "density_g_per_cm3": 5.595, "youngs_modulus_gpa": 32.01, "mean_coordination": 2.94, "mean_bond_length_angstrom": 2.711, "formation_energy_ev_per_atom": 0.057, "static_dielectric_constant": 31.157, "refractive_index": 4.93, "tauc_gap_ev": 0.539, "bulk_modulus_gpa": 22.94, "shear_modulus_gpa": 12.628, "electronic_dielectric_constant": 18.463, "hse06_gap_between_levels_at_gamma_ev": 0.753, "failures": [], "structure_from_the_learned_potential": {"cubic_cell_side_angstrom": 14.544, "positions_angstrom": {"Ge": [[14.058, 11.341, 0.046], [13.178, 7.486, 10.965], [5.113, 1.421, 3.358], [3.062, 8.674, 6.78], [14.26, 13.681, 7.814], [1.071, 11.467, 5.25], [7.127, 2.319, 2.194], [9.403, 9.27, 0.804], [13.683, 5.48, 0.238], [14.541, 9.47, 1.608], [12.531, 4.285, 8.237], [5.363, 5.96, 9.508], [8.942, 6.271, 3.074], [3.506, 2.419, 14.402], [10.709, 14.082, 13.201], [4.714, 6.159, 13.498], [11.281, 5.959, 1.036], [11.855, 1.997, 8.925], [7.17, 5.486, 13.894], [11.501, 10.05, 4.596], [11.755, 1.324, 0.121], [5.373, 2.791, 11.093], [10.94, 4.97, 6.487], [2.831, 13.716, 0.439], [7.848, 13.467, 4.341], [0.741, 7.459, 0.284], [8.596, 7.541, 5.27], [8.016, 9.896, 4.874], [11.125, 4.498, 12.097], [10.596, 10.363, 11.911], [2.154, 8.547, 9.193], [2.744, 4.041, 1.62], [0.243, 5.39, 8.041], [12.146, 12.848, 6.851], [8.796, 2.65, 5.013], [13.891, 0.798, 9.532], [1.382, 12.899, 11.336], [1.259, 10.928, 12.891], [8.861, 0.481, 2.56]], "Sb": [[3.308, 0.35, 11.292], [14.337, 1.583, 13.824], [10.692, 10.837, 8.011], [2.106, 10.11, 3.062], [3.089, 1.602, 7.339], [5.575, 9.767, 3.819], [7.508, 8.165, 12.427], [13.4, 2.671, 5.682], [8.103, 11.668, 6.831], [7.346, 0.563, 11.975], [6.395, 9.911, 8.436], [6.218, 12.282, 2.439], [7.571, 12.461, 10.746], [13.581, 14.107, 11.813], [4.177, 13.78, 8.768], [6.761, 7.237, 7.333]], "Te": [[3.318, 3.176, 4.054], [3.238, 11.025, 0.056], [0.884, 0.26, 5.783], [11.251, 4.072, 4.079], [7.062, 4.44, 3.771], [0.163, 3.82, 1.983], [10.381, 12.654, 10.253], [10.23, 3.517, 0.054], [4.71, 8.255, 11.91], [10.874, 7.588, 6.531], [13.051, 12.254, 4.405], [13.862, 4.269, 12.384], [6.297, 0.827, 5.583], [8.765, 3.887, 7.397], [9.475, 11.07, 3.015], [7.204, 7.846, 1.714], [12.905, 10.163, 10.627], [7.291, 4.758, 11.233], [10.796, 0.594, 6.899], [11.472, 0.685, 2.64], [10.86, 7.338, 13.302], [5.191, 13.42, 12.772], [7.725, 10.68, 13.683], [12.561, 8.328, 2.821], [10.4, 2.024, 11.068], [4.528, 6.795, 5.67], [0.167, 13.592, 1.23], [1.216, 8.306, 12.402], [0.908, 8.675, 5.22], [0.631, 4.849, 5.527], [2.512, 5.922, 9.422], [11.034, 5.953, 9.746], [1.323, 2.474, 9.442], [8.447, 13.964, 0.16], [6.196, 2.859, 14.385], [14.157, 7.952, 8.339], [6.966, 0.179, 9.042], [3.226, 6.738, 1.208], [3.789, 13.654, 3.038], [5.334, 3.399, 8.489], [3.219, 4.21, 12.409], [8.676, 8.698, 9.91], [4.319, 10.947, 6.215], [1.384, 11.961, 8.834], [11.492, 11.623, 14.343]]}}, "structure_relaxed_by_dft": {"cubic_cell_side_angstrom": 14.617, "positions_angstrom": {"Ge": [[14.163, 11.421, 0.089], [13.012, 7.437, 11.169], [5.136, 1.485, 3.391], [2.922, 8.821, 6.828], [14.446, 13.612, 7.84], [1.006, 11.585, 5.171], [7.175, 2.378, 2.228], [9.33, 9.199, 1.006], [13.757, 5.532, 0.067], [14.579, 9.466, 1.603], [13.023, 3.921, 7.694], [5.258, 5.967, 9.601], [8.875, 6.358, 3.173], [3.472, 2.407, 14.455], [10.734, 14.119, 13.275], [4.674, 6.188, 13.583], [11.406, 6.203, 0.899], [12.132, 1.919, 8.786], [7.128, 5.465, 14.006], [11.581, 10.093, 4.623], [11.818, 1.349, 0.011], [5.394, 2.766, 11.069], [11.046, 5.028, 6.739], [2.967, 13.785, 0.375], [7.893, 13.606, 4.583], [0.723, 7.51, 0.191], [8.545, 7.518, 5.468], [8.0, 9.888, 5.0], [11.389, 4.135, 11.846], [10.598, 10.501, 11.987], [2.021, 8.575, 9.261], [2.701, 4.05, 1.586], [0.292, 5.55, 7.799], [12.289, 12.863, 6.829], [9.023, 2.722, 5.05], [14.076, 0.674, 9.552], [1.428, 12.888, 11.403], [1.322, 10.985, 13.044], [8.937, 0.57, 2.727]], "Sb": [[3.368, 0.222, 11.486], [14.451, 1.476, 13.843], [10.783, 10.899, 8.083], [2.05, 10.062, 3.097], [3.238, 1.42, 7.378], [5.553, 9.858, 3.913], [7.546, 8.197, 12.498], [13.616, 2.803, 5.269], [8.105, 11.691, 6.927], [7.568, 0.351, 12.36], [6.229, 10.079, 8.515], [6.33, 12.398, 2.616], [7.681, 12.587, 10.745], [13.665, 14.063, 11.838], [4.343, 13.789, 8.946], [6.6, 7.359, 7.456]], "Te": [[3.27, 3.21, 4.021], [3.315, 11.062, 0.12], [1.033, 0.197, 5.876], [11.234, 4.306, 4.195], [7.104, 4.434, 3.906], [0.098, 3.85, 1.841], [10.494, 12.786, 10.187], [10.394, 3.637, 14.298], [4.713, 8.318, 12.008], [10.811, 7.622, 6.807], [13.072, 12.361, 4.306], [14.018, 4.179, 12.287], [6.214, 0.847, 5.677], [8.859, 3.883, 7.48], [9.471, 11.095, 3.131], [7.022, 7.909, 1.874], [12.891, 10.13, 10.64], [7.25, 4.762, 11.341], [11.018, 0.607, 6.782], [11.542, 0.953, 2.579], [11.103, 7.817, 13.435], [5.308, 13.279, 12.893], [7.773, 10.645, 13.882], [12.591, 8.323, 2.819], [10.497, 1.938, 10.793], [4.414, 6.976, 5.67], [0.283, 13.693, 1.253], [1.15, 8.424, 12.4], [0.706, 8.838, 5.321], [0.593, 5.184, 5.221], [2.357, 5.892, 9.428], [10.861, 5.938, 10.069], [1.477, 2.306, 9.519], [8.623, 13.894, 0.357], [6.176, 2.864, 14.488], [14.097, 7.957, 8.435], [6.995, 0.311, 9.238], [3.178, 6.762, 1.192], [3.857, 13.792, 3.008], [5.297, 3.493, 8.492], [3.225, 4.218, 12.45], [8.578, 8.929, 9.965], [4.201, 11.111, 6.273], [1.494, 11.905, 8.934], [11.591, 11.727, 14.425]]}}, "run_times": ["melt and quench on a learned NEP in LAMMPS, and an anneal on PET-MAD-S 1.6, 6 runs (100 atoms): 805 to 1,457 s each on 4 vCPUs (AMD EPYC, Intel Xeon).", "r²SCAN+rVV10 relaxation in VASP, 6 runs (100 atoms): 485 to 1,914 s each on 16 vCPUs (AMD EPYC, Intel Xeon).", "r²SCAN response to a field in VASP, with no result, 2 runs: 57 s each on 16 vCPUs (Intel Xeon).", "r²SCAN+rVV10 elastic constants in VASP, 6 runs (100 atoms): 802 to 2,007 s each on 16 vCPUs (AMD EPYC, Intel Xeon).", "HSE06 levels in VASP, 4 runs (100 atoms): 127 to 235 s each on 16 vCPUs (Intel Xeon).", "r²SCAN optical spectrum in VASP, 4 runs (100 atoms): 527 to 781 s each on 16 vCPUs (AMD EPYC).", "r²SCAN response to a field in VASP, 2 runs (100 atoms): 1,624 to 2,163 s each on 16 vCPUs (Intel Xeon).", "r²SCAN+rVV10 force constants in VASP, 2 runs (100 atoms): 603 to 796 s each on 16 vCPUs (AMD EPYC)."]}